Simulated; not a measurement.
{"formula": "NiIr3Si2", "space_group": "Pmc2_1", "property": "orbital make-up of the electronic states", "method": {"name": "r²SCAN, with Löwdin's projections of the states", "program": "our DFT code", "known_error": "In our tests on 61 crystals, our DFT code and VASP agreed within 0.05 eV on a centre and 1 point on a share nine times in ten, but another choice of orbitals often changes a share by 10 to 60% of itself, and typically moves a centre by 0.1 eV, or by 0.3 for an early metal's d and 0.7 for a metal's p."}, "notes": ["Our DFT code projects the states on free atoms' orbitals, made orthogonal by Löwdin's method, and our own script averages over energy, so counts and shares are approximate.", "A shell's centre is the mean energy of the middle 80% of its filled states, over all its element's atoms, and its marks are the means around their 10% and 90% points. Its count includes its share of the bonds, so a formally empty shell has one too.", "Energies are from the Fermi level, and states are counted down to −12 eV, or −17 for Si 3p. A shell may have gaps between its marks, so its centre is a mean and needn't be a level. Weight in a distant band can pull a mark far out, and the centre too.", "Densities of states are of both spins, and are converged to about 5%, except beside narrow peaks and in dips. Those at the Fermi level are averaged over about 0.1 eV, so beside a steep edge they take in its tail.", "The rest of the states lies in shells that aren't named, such as most elements' outer s, or in no orbital, as between the atoms. Most metals' empty p shells aren't projected on, so their neighbours' counts and shares take in part of that weight.", "These states are calculated without spin–orbit coupling, which would split Ir 5d."], "caution": "The crystal's structure or ground state is in some doubt; see the notes after the results.", "values": {"filled_shells": {"Ni 3d": {"electrons_per_atom": 8.9, "centre_eV": -1.99, "lower_mark_eV": -4.1, "upper_mark_eV": -0.8}, "Ir 5d": {"electrons_per_atom": 8.1, "centre_eV": -3.72, "lower_mark_eV": -6.9, "upper_mark_eV": -1.1}, "Si 3p": {"electrons_per_atom": 2.8, "centre_eV": -5.45, "lower_mark_eV": -8.3, "upper_mark_eV": -1.9}}, "states_at_the_fermi_level_per_eV_per_atom": 0.53, "mean_states_per_eV_per_atom_in_ranges_from_the_fermi_level": {"−1.5 to 0 eV": 0.83, "−0.3 to 0 eV": 0.53, "0 to 0.3 eV": 0.59, "0 to 1.5 eV": 0.33}, "shares_at_the_fermi_level_percent": {"Ir 5d": 61, "Ni 3d": 23, "Si 3p": 8, "the rest": 8}, "states_at_the_fermi_level_per_eV_per_atom_of_its_element": {"Ni 3d": 0.73, "Ir 5d": 0.65, "Si 3p": 0.13}}, "structure": {"cell": {"a": 3.917, "b": 7.467, "c": 5.309}, "sites": [["Ni", "2a", 0, 0.0446, 0], ["Ir", "2a", 0, 0.3128, 0.3708], ["Ir", "2b", 0.5, 0.169, 0.7002], ["Ir", "2b", 0.5, 0.4466, 0.0556], ["Si", "2a", 0, 0.3482, 0.822], ["Si", "2b", 0.5, 0.1434, 0.2472]], "relaxed_in": "r²SCAN", "starting_structure": "a calculated one from the Alexandria database"}, "ground_state": {"method": "r²SCAN", "program": "our DFT code", "energy_above_hull_meV_per_atom": 74, "magnetic_order": "antiferromagnetic", "kind_of_order_is_decided_in_this_method": false}, "notes_on_the_results": {"notes": ["Within 1.5 eV of the Fermi level the density of states, per eV and atom and averaged over about 0.1 eV, is highest (1.35) at the lower end of that range. Within 1.5 eV of the Fermi level it is lowest (0.22) at +0.80 eV.", "The remaining notes are on the crystal's structure and ground state.", "Another structure of this formula, one from OQMD in space group P-4m2, lies 40 meV per atom below the crystal.", "The magnetic order is undecided, since the lowest states are too close to rank with confidence. Only some starts reach its moments, and DFT often gives such a metal moments that the real one lacks, so this one's may not be real.", "Spin–orbit coupling takes the ground state's largest spin moment from 0.25 to 0.16 μB."]}, "run_times": {"this_property": ["Our DFT code, r²SCAN single point with density of states (24 atoms, 189 k-points, 1,105-point k-mesh for the density of states, spin-polarised): 7.4 min on 16 vCPUs (Intel Xeon)."]}}